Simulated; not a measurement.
{"material": "amorphous Al₆₀Zr₃₃Si₇ oxynitride with 40% N", "family": "amorphous high-κ oxides", "design": {"base": "Al", "second": "Zr", "second_percent": 33, "third": "Si", "third_percent": 7, "fourth": null, "fourth_percent": 0, "nitrogen": 40}, "nominal_atomic_percent": {"Al": 24.83, "N": 23.45, "O": 35.17, "Si": 2.9, "Zr": 13.66}, "method": "One cell of this glass, which learned potentials quenched from the melt and DFT then relaxed. One cell's values scatter about the glass's. Springs kept the hot anions from pairing. So fast a quench leaves more disorder than a real glass has, and the composition may really crystallise or unmix. VASP then calculated the cells in r²SCAN+rVV10 at one k-point, without spin. A cell counts as relaxed if no force is over 0.15 eV/Å. A learned potential proposes how the ions follow a strain or a field, and directions in which it slides are pinned. That can leave one cell's modulus a fifth too high. The moduli are Voigt's averages, an upper bound. Neighbours are counted within 1.32 times the cation's usual distance to its three nearest anions, and their means are over the cations. The mean bond length averages each kind of bond's median. The formation energy is from the elements' crystals and molecules, whose runs had their own cutoff and k-meshes, with no correction. The electrons' responses are plain r²SCAN's. The spectrum is of independent electrons on a finer mesh, with the empty bands raised by HSE06's shift. Tauc's line is fitted where α is 30,000 to 200,000 per cm, and no gap is given where it ends well below the cells' lowest transitions. The index is at 633 nm, from ε∞ in a finite field, with that spectrum's dispersion.", "check_against_measurements": {"summary": "Against measurements on dense films and bulk glasses of oxides and oxynitrides, this method's mean error, and its root-mean-square error in a change, were: density 1% low and 5% (45 cases); Young's modulus 18% low and 21% (29 cases); index 1% high and 3% (34 cases); dielectric constant κ 3% low and 37% (76 cases); Tauc gap 13% low and 23% (31 cases, and 1 with no value). Over amorphous materials of all sorts, they were 1% high and 2% for 50 bond lengths, and 1% high and 13% for 53 coordination numbers. No formation energy or thermal conductivity was compared.", "properties": {"density": {"bar": "met", "least_change_taken_as_resolved": "12%"}, "Young's modulus": {"bar": "missed, with an error in a change of 21% (23% among films), against a bar of 11% and 64% for predicting no change", "least_change_taken_as_resolved": "26%"}, "refractive index": {"bar": "missed, with an error in a change of 4.1% among films, against a bar of 3.5% and 19% for predicting no change", "least_change_taken_as_resolved": "7%"}, "dielectric constant κ": {"bar": "missed, with an error in a change of 37% (45% among films), against a bar of 15% and 90% for predicting no change", "least_change_taken_as_resolved": "57%"}, "Tauc gap": {"bar": "missed, with an error in a change of 23%, against a bar of 9% and 39% for predicting no change", "least_change_taken_as_resolved": "26%"}, "mean bond length": {"bar": "missed, with an error in a change of 2.7% among films, against a bar of 2% and 22% for predicting no change", "least_change_taken_as_resolved": "4%"}, "mean coordination number": {"bar": "missed, with an error in a change of 13% (15% among films), against a bar of 10% and 69% for predicting no change", "least_change_taken_as_resolved": "17%"}}}, "known_limit": "In the comparison with measurements, five of nine films with much La or Zr had a calculated κ of 1.6 to 1.8 times the measured one, though two of LaLuO₃ had a third too little. So a rise in κ that comes from adding either may not be real.", "atoms_in_the_cell": {"Al": 25, "N": 23, "O": 35, "Si": 3, "Zr": 13}, "density_g_per_cm3": 4.101, "youngs_modulus_gpa": 151.686, "mean_coordination": 4.976, "mean_bond_length_angstrom": 1.973, "formation_energy_ev_per_atom": -2.513, "static_dielectric_constant": 14.162, "refractive_index": 2.113, "tauc_gap_ev": 3.787, "bulk_modulus_gpa": 125.383, "shear_modulus_gpa": 58.414, "electronic_dielectric_constant": 4.284, "hse06_gap_between_levels_at_gamma_ev": 3.784, "failures": [], "structure_from_the_learned_potential": {"cubic_cell_side_angstrom": 10.471, "positions_angstrom": {"Al": [[7.537, 4.031, 3.48], [2.994, 7.712, 1.291], [9.13, 7.691, 0.68], [5.061, 4.832, 4.026], [3.792, 9.77, 10.257], [2.948, 3.163, 3.482], [0.898, 9.731, 1.521], [4.223, 5.371, 1.143], [7.482, 10.244, 1.827], [9.347, 1.898, 7.082], [0.749, 7.216, 2.989], [8.47, 4.33, 0.58], [2.719, 8.157, 7.915], [5.518, 1.553, 3.666], [1.91, 1.878, 6.066], [8.536, 10.366, 8.869], [8.39, 4.272, 8.044], [5.28, 7.973, 8.071], [6.212, 5.362, 9.31], [7.906, 7.56, 8.284], [0.152, 8.038, 8.512], [1.204, 0.509, 8.944], [4.087, 0.164, 6.395], [3.034, 5.84, 9.268], [1.119, 3.448, 8.601]], "N": [[2.492, 7.74, 3.186], [6.35, 7.178, 9.429], [4.607, 4.747, 9.888], [0.585, 0.66, 0.304], [7.444, 8.306, 1.37], [7.718, 0.565, 7.279], [0.24, 8.076, 1.465], [7.965, 5.908, 7.516], [2.857, 9.849, 1.423], [9.062, 8.499, 9.44], [2.573, 4.403, 8.096], [7.456, 4.063, 9.608], [4.893, 7.166, 1.458], [4.676, 8.565, 4.355], [2.434, 0.159, 5.56], [3.715, 1.543, 3.135], [8.028, 0.896, 10.377], [2.452, 5.896, 0.672], [3.916, 5.787, 5.018], [5.661, 0.614, 5.338], [9.737, 8.066, 6.927], [0.089, 2.131, 5.62], [2.336, 7.71, 5.996]], "O": [[7.136, 9.682, 3.504], [1.719, 1.941, 7.889], [9.483, 5.757, 0.649], [0.364, 5.271, 5.943], [7.996, 3.157, 6.705], [3.188, 8.176, 9.861], [4.023, 4.356, 2.642], [9.152, 0.51, 2.063], [9.924, 3.434, 8.241], [1.371, 9.356, 8.181], [8.899, 2.747, 3.604], [10.315, 7.655, 4.403], [7.494, 7.617, 4.946], [1.476, 2.999, 2.479], [5.753, 2.148, 8.806], [6.384, 1.212, 2.122], [1.474, 6.809, 8.481], [4.097, 1.892, 6.998], [2.33, 3.437, 5.116], [3.974, 6.745, 7.897], [9.25, 10.123, 5.164], [5.509, 9.523, 10.438], [4.173, 9.342, 7.666], [4.358, 2.25, 0.491], [2.997, 0.713, 9.557], [1.016, 10.417, 3.225], [6.005, 3.245, 4.287], [1.8, 3.177, 10.27], [8.764, 5.027, 4.338], [9.695, 3.023, 0.774], [10.017, 0.699, 8.259], [6.73, 8.504, 7.275], [0.719, 5.397, 3.008], [7.24, 3.798, 1.716], [6.466, 5.628, 3.426]], "Si": [[6.026, 8.001, 0.423], [9.523, 1.363, 0.65], [3.429, 7.391, 4.613]], "Zr": [[7.265, 9.637, 5.601], [0.915, 4.658, 1.148], [3.172, 9.985, 3.645], [6.311, 7.725, 3.28], [2.589, 1.547, 1.178], [0.02, 3.97, 4.464], [2.373, 5.565, 6.402], [3.764, 2.745, 8.926], [6.423, 2.342, 0.289], [0.62, 8.951, 5.723], [6.341, 1.968, 6.844], [9.879, 0.992, 3.959], [8.979, 6.531, 5.757]]}}, "structure_relaxed_by_dft": {"cubic_cell_side_angstrom": 10.461, "positions_angstrom": {"Al": [[7.532, 4.038, 3.477], [3.003, 7.714, 1.309], [9.106, 7.686, 0.709], [5.055, 4.834, 4.044], [3.789, 9.767, 10.237], [2.952, 3.168, 3.469], [0.879, 9.728, 1.505], [4.253, 5.362, 1.134], [7.462, 10.259, 1.807], [9.339, 1.888, 7.044], [0.753, 7.216, 3.031], [8.471, 4.326, 0.574], [2.731, 8.138, 7.919], [5.515, 1.553, 3.654], [1.953, 1.876, 6.07], [8.511, 10.361, 8.841], [8.381, 4.247, 8.018], [5.288, 7.965, 8.075], [6.248, 5.361, 9.226], [7.933, 7.557, 8.258], [0.15, 8.003, 8.562], [1.193, 0.502, 8.916], [4.082, 0.142, 6.372], [3.056, 5.829, 9.266], [1.115, 3.445, 8.597]], "N": [[2.497, 7.752, 3.21], [6.361, 7.184, 9.425], [4.643, 4.73, 9.863], [0.565, 0.649, 0.269], [7.428, 8.308, 1.39], [7.712, 0.604, 7.236], [0.215, 8.076, 1.516], [7.851, 5.875, 7.513], [2.838, 9.821, 1.403], [9.051, 8.505, 9.466], [2.576, 4.401, 8.094], [7.46, 4.037, 9.592], [4.899, 7.158, 1.466], [4.682, 8.572, 4.374], [2.412, 0.131, 5.551], [3.707, 1.535, 3.131], [8.003, 0.898, 10.353], [2.483, 5.9, 0.675], [3.903, 5.784, 5.027], [5.647, 0.619, 5.328], [9.678, 7.986, 6.992], [0.119, 2.098, 5.597], [2.334, 7.695, 6.013]], "O": [[7.135, 9.705, 3.503], [1.706, 1.942, 7.884], [9.485, 5.757, 0.646], [0.33, 5.212, 5.956], [8.01, 3.168, 6.644], [3.198, 8.169, 9.837], [4.04, 4.351, 2.641], [9.133, 0.534, 2.051], [9.912, 3.411, 8.223], [1.352, 9.321, 8.152], [8.858, 2.734, 3.654], [10.322, 7.631, 4.461], [7.502, 7.619, 4.955], [1.477, 3.011, 2.475], [5.746, 2.178, 8.751], [6.383, 1.241, 2.114], [1.48, 6.788, 8.489], [4.042, 1.886, 6.953], [2.333, 3.437, 5.106], [3.989, 6.737, 7.895], [9.266, 10.062, 5.177], [5.501, 9.525, 0.0], [4.177, 9.333, 7.655], [4.348, 2.208, 0.475], [2.977, 0.704, 9.53], [1.025, 0.03, 3.156], [6.002, 3.246, 4.308], [1.797, 3.178, 10.267], [8.794, 5.066, 4.238], [9.687, 3.022, 0.78], [10.004, 0.672, 8.211], [6.734, 8.513, 7.282], [0.767, 5.402, 3.018], [7.237, 3.821, 1.716], [6.46, 5.638, 3.456]], "Si": [[6.024, 7.994, 0.427], [9.503, 1.368, 0.632], [3.433, 7.391, 4.638]], "Zr": [[7.253, 9.634, 5.609], [0.935, 4.683, 1.151], [3.139, 9.99, 3.638], [6.305, 7.734, 3.289], [2.571, 1.536, 1.175], [0.023, 3.932, 4.436], [2.347, 5.543, 6.404], [3.756, 2.727, 8.907], [6.406, 2.375, 0.271], [0.598, 8.918, 5.82], [6.318, 2.008, 6.785], [9.856, 0.961, 3.958], [8.941, 6.48, 5.741]]}}, "run_times": ["melt and quench on the learned potential PET-MAD-S 1.6 (with VASP's single points, to correct its pressure), 6 runs (97 to 104 atoms): 5,590 to 6,799 s each on 4 vCPUs (AMD EPYC).", "r²SCAN+rVV10 relaxation in VASP, 6 runs (97 to 104 atoms): 190 to 548 s each on 16 vCPUs (AMD EPYC, Intel Xeon).", "r²SCAN response to a field in VASP, 4 runs (99 to 104 atoms): 505 to 2,165 s each on 16 vCPUs (AMD EPYC, Intel Xeon).", "r²SCAN+rVV10 force constants in VASP, 4 runs (99 to 104 atoms): 330 to 906 s each on 16 vCPUs (AMD EPYC).", "r²SCAN+rVV10 elastic constants in VASP, 6 runs (97 to 104 atoms): 503 to 933 s each on 16 vCPUs (AMD EPYC, Intel Xeon).", "HSE06 levels in VASP, 4 runs (99 to 104 atoms): 103 to 216 s each on 16 vCPUs (Intel Xeon).", "r²SCAN optical spectrum in VASP, 4 runs (99 to 104 atoms): 215 to 546 s each on 16 vCPUs (AMD EPYC, Intel Xeon)."]}